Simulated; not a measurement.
{"formula": "Cs2NaFeF6", "space_group": "R-3m", "property": "refractive index and optical absorption", "method": {"name": "r²SCAN+U by independent particles, moved to HSE06's gap, without excitons, local fields, phonons or spin–orbit coupling", "program": "dft", "known_error": "We have no test on magnets, and in our tests on 54 other crystals with direct gaps over 1.2 eV, it missed the refractive index measured below the gap by 3% on average."}, "notes": ["In a magnet one shift for all transitions is crude, and those within an ion's own shell, which colour many such crystals, are missing.", "The onsets share the error of HSE06's gap. In our tests on 44 magnetic insulators of 3d metals, HSE06 missed the measured gap, mostly an edge of absorption, by 0.7 eV on average, and was usually too wide.", "The remaining notes are on the crystal's structure and ground state.", "In our tests on five chlorides and bromides, the gap in r²SCAN with a U was up to 1.5 eV too narrow. We have tested no fluoride, whose gap may be several eV too narrow.", "r²SCAN+U can choose the wrong magnetic order, or give one to a crystal that really has none."], "caution": "Some of these results are doubtful; see the notes after them.", "structure": {"cell": {"a": 6.259, "c": 30.426}, "sites": [["Cs", "6c", 0, 0, 0.1277], ["Cs", "6c", 0, 0, 0.2823], ["Na", "6c", 0, 0, 0.4034], ["Fe", "3a", 0, 0, 0], ["Fe", "3b", 0, 0, 0.5], ["F", "18h", 0.1433, 0.8567, 0.4614], ["F", "18h", 0.1483, 0.8517, 0.0365]], "relaxed_in": "r²SCAN+U (U = 2.5 eV on Fe)", "starting_structure": "a measured one from the Crystallography Open Database"}, "values": {"refractive_index_at_long_wavelengths": 1.52, "electronic_permittivity": 2.31, "refractive_index_at_589_nm": 1.53, "birefringence_at_long_wavelengths": 0.001, "birefringence_at_589_nm": 0.001, "abbe_number": 63, "onset_of_direct_absorption_at_1_per_μm_eV": 6.2, "onset_above_band_gap_eV": 0.99, "onset_of_direct_absorption_at_10_per_μm_eV": 6.34, "direct_absorption_at_589_nm_per_μm": 0, "efficiency_of_an_ideal_solar_cell_0.5_μm_thick_by_direct_absorption_percent": 0.0}, "ground_state": {"method": "r²SCAN+U", "program": "dft", "energy_above_hull_meV_per_atom": 0, "magnetic_order": "ferrimagnetic", "kind_of_order_is_decided_in_this_method": false}, "notes_on_the_results": {"notes": ["Every transition is moved up by 1.34 eV, which makes the least direct gap 5.21 eV, as in HSE06. That is also its band gap.", "The transition across r²SCAN+U's least direct gap, at Γ, is forbidden or nearly so: its Kane energy 2|p|²/m is under 0.01 eV. The first transition at that point whose mean Kane energy is 1 eV or more lies 1.43 eV higher.", "Direct absorption that is under 1 per μm, but can still matter in a thick piece, begins at the least direct gap of 5.21 eV.", "Some polarisation reaches 1 per μm at 5.53 eV, but from 5.68 to 6.19 eV none does, and only at 6.21 eV do they all. By axis, it is first reached at 6.20 eV across c and 5.53 eV along c. In between, the strongest absorption falls back to 0.00 per μm, at 5.84 eV.", "Up to 12 eV, the mean ε₂, smoothed, has peaks of 1.6 at 6.7 eV, 0.96 at 7.5 eV and 2.5 at 8.9 eV.", "A weaker band lies below the main absorption, and the onset at 1 per μm may be either's.", "The remaining notes are on the crystal's structure and ground state.", "The magnetic order is undecided, since the lowest states are too close to rank with confidence. Its opposed Fe moments are equal, as in an antiferromagnet, and it counts as ferrimagnetic only because no symmetry relates their sites."]}, "run_times": {"this_property": ["HSE06 single point with band energies (20 atoms, 25 k-points, bands at 5 k-points, spin-polarised): 42 s on 16 vCPUs (AMD EPYC).", "r²SCAN+U single point with independent-particle optics, 2 runs (20 atoms, 108 k-points, spin-polarised): 23 s (1 k-point for the optics, 48 empty bands) and 7.2 min (80 empty bands) on 16 vCPUs (AMD EPYC).", "Together these used 2.2 vCPU-hours."]}}